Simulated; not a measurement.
{"pair": "In–Cs", "atomic_numbers": [49, 55], "series": ["Short-range repulsion between In and another atom", "Short-range repulsion between Cs and another atom"], "about": "The energy of two neutral atoms as they're pushed together, over that of the separate atoms in the same method. It sets how an ion scatters and slows in plasma etching, sputtering and implantation. Each value is that of the lowest electronic state found with the nuclei at rest. A real collision can be too fast to stay in that state, and can eject electrons, and in a solid the neighbours change the last few eV.", "method": "All-electron calculations in PySCF, spin-unrestricted, with scalar relativity (spin-free X2C), Gaussian nuclei, density fitting and no spin–orbit coupling. The basis is Dyall's uncontracted all-electron triple-zeta one, to which we added even-tempered diffuse functions, and d and f functions in its gaps. It has no counterpoise correction. Of the functionals, r²SCAN is the main one, and only ωB97M-V has a term for dispersion.", "search": "At each distance r²SCAN searched the spins and the numbers of filled σ, π, δ and φ orbitals, in the like double-zeta basis, with real orbitals and the symmetry C2v. It moved one electron at a time, tried the neighbouring distances' configurations and orbitals, and tried opposite spins on the two atoms. The other methods ranked up to twelve of its configurations within 2 eV of its lowest, in that basis. Its own lowest few and each of theirs were then run in the triple-zeta basis, where each method gives its lowest. They all start from r²SCAN's orbitals, so they can miss a state that it puts higher or lacks, as where Hartree–Fock would part the two spins further, or slide into another of the same symmetry. No solution's stability was tested, so one may be a saddle point, and too high. For each free atom, up to eight within 2 eV were run in every method. A d-block atom was also run from every high-spin filling of its s and d orbitals, and of their hybrids. Under about 100 eV, Hartree–Fock then made a like search of its own for the pair, and gives the lower of its two results. MP2 and CCSD(T) weren't run on that search's states.", "correlated_methods": "CCSD(T) is unrestricted MP2 in the triple-zeta basis, plus the difference between CCSD(T) and MP2 in the double-zeta one, without its highest empty orbitals. For the pair it's the lowest over the configurations that are lowest in r²SCAN, ωB97M-V or MP2. A run with an amplitude over 0.6 has broken down, and isn't counted, for the pair or for an atom. CCSD(T) also needs the same Hartree–Fock determinant in both bases. So under 100 eV it isn't given where a jump in the difference between their MP2 correlation energies suggests otherwise, as at about 0.2% of points. MP2 and CCSD(T) correlate the outer 22 of the 104 electrons, and are given only at distances where a gap still lies between those and the rest. In MP2 tests of four heavy pairs that freeze shallow shells, that raised the repulsion by up to 4% at 20 to 110 eV, and by up to 16% at a few eV.", "formulas": "ZBL, Kr–C and Molière aren't calculations of this pair. They're the general screened Coulomb formulas that simulators of sputtering and implantation use, with the last two on Firsov's screening length, as in SDTrimSP's manual (Mutzke et al., report IPP 2019-02).", "numerical_checks": "A sample of 89 pairs was searched again, about twice as widely. Atoms with open d shells are the hardest to search, and there is one such atom in 39 of those pairs, and two in 14. Of the sample's 1845 distances, the second search was over 0.05 eV lower at 5 (at worst by 0.08 eV, for Mg–La at 2.2 Å, or 4% of its energy of 2.11 eV), and the first at 4 (at worst by 0.12 eV, for Br–Zr at 2 Å, or 7.1% of its energy of -1.67 eV). At 24 test geometries of 12 pairs, a much finer grid, exact integrals on the same density, and dropping fewer nearly dependent functions each moved r²SCAN's repulsion by at most 0.004 eV, and at most 0.7%.", "lab_check": "This sort of pair hasn't been checked against measurements, which we have only for pairs of noble gases. Pairs of noble gases missed our check against 26 curves of 14 pairs, which were fitted to the scattering of fast beams between 1954 and 1974, and mostly come from one review (Leonas, Sov. Phys. Usp. 15, 266 (1973)). At the middles of those curves, from 0.4 to 78 eV, r²SCAN's closest approach is off by a mean 5.4% (the mark was 5%, the signed mean is +3.7% and the worst 13%), CCSD(T)'s by 5.4% and the ZBL formula's by 9.7%. In its changes between pairs, of a mean 0.61 Å, r²SCAN is off by 21% (the mark was a third), with the right sign in 219 of the 222 over 0.1 Å.", "free_atoms_in_r²SCAN": {"In": {"spin": 1, "highest_filled_level_eV": -3.06}, "Cs": {"spin": 1, "highest_filled_level_eV": -2.32}}, "energies_eV": [{"distance_Å": 0.35, "r²SCAN": 9704.4, "LDA": 9678.1, "PBE0": 9698.9, "ωB97M-V": 9704.9, "Hartree–Fock": 9720.3, "ZBL": 10179.3, "Kr–C": 9333.0, "Molière": 10590.3}, {"distance_Å": 0.4, "r²SCAN": 6792.5, "LDA": 6770.5, "PBE0": 6789.3, "ωB97M-V": 6794.2, "Hartree–Fock": 6811.0, "ZBL": 7011.3, "Kr–C": 6379.2, "Molière": 7571.1}, {"distance_Å": 0.45, "r²SCAN": 4904.4, "LDA": 4883.3, "PBE0": 4901.8, "ωB97M-V": 4906.4, "Hartree–Fock": 4927.2, "MP2": 4919.7, "CCSD(T)": 4921.5, "ZBL": 4965.9, "Kr–C": 4477.9, "Molière": 5527.9}, {"distance_Å": 0.5, "r²SCAN": 3623.0, "LDA": 3604.4, "PBE0": 3621.2, "ωB97M-V": 3625.3, "Hartree–Fock": 3646.4, "MP2": 3637.5, "CCSD(T)": 3639.8, "ZBL": 3597.6, "Kr–C": 3213.2, "Molière": 4099.0}, {"distance_Å": 0.6, "r²SCAN": 2034.6, "LDA": 2020.0, "PBE0": 2034.7, "ωB97M-V": 2038.6, "Hartree–Fock": 2058.6, "MP2": 2046.9, "CCSD(T)": 2049.8, "ZBL": 1990.1, "Kr–C": 1743.7, "Molière": 2329.2}, {"distance_Å": 0.7, "r²SCAN": 1200.8, "LDA": 1189.4, "PBE0": 1201.0, "ωB97M-V": 1204.0, "Hartree–Fock": 1221.0, "MP2": 1208.8, "CCSD(T)": 1212.3, "ZBL": 1160.5, "Kr–C": 997.9, "Molière": 1364.7}, {"distance_Å": 0.8, "r²SCAN": 760.2, "LDA": 750.9, "PBE0": 760.2, "ωB97M-V": 762.8, "Hartree–Fock": 776.6, "MP2": 768.3, "CCSD(T)": 769.8, "ZBL": 703.8, "Kr–C": 593.4, "Molière": 816.9}, {"distance_Å": 0.9, "r²SCAN": 483.7, "LDA": 476.6, "PBE0": 483.4, "ωB97M-V": 485.4, "Hartree–Fock": 496.0, "MP2": 489.1, "CCSD(T)": 490.5, "ZBL": 440.3, "Kr–C": 362.8, "Molière": 496.9}, {"distance_Å": 1.0, "r²SCAN": 308.3, "LDA": 303.2, "PBE0": 308.3, "ωB97M-V": 309.8, "Hartree–Fock": 317.2, "MP2": 312.1, "CCSD(T)": 313.1, "ZBL": 282.8, "Kr–C": 226.4, "Molière": 306.0}, {"distance_Å": 1.1, "r²SCAN": 200.4, "LDA": 196.5, "PBE0": 200.4, "ωB97M-V": 201.4, "Hartree–Fock": 206.7, "MP2": 202.8, "CCSD(T)": 203.5, "ZBL": 185.8, "Kr–C": 143.5, "Molière": 190.4}, {"distance_Å": 1.2, "r²SCAN": 133.6, "LDA": 130.6, "PBE0": 133.6, "ωB97M-V": 134.4, "Hartree–Fock": 138.5, "MP2": 135.1, "CCSD(T)": 135.7, "ZBL": 124.6, "Kr–C": 91.97, "Molière": 119.4}, {"distance_Å": 1.3, "r²SCAN": 91.22, "LDA": 88.84, "PBE0": 91.35, "ωB97M-V": 91.93, "Hartree–Fock": 95.26, "MP2": 92.2, "CCSD(T)": 92.8, "ZBL": 85.07, "Kr–C": 59.5, "Molière": 75.44}, {"distance_Å": 1.4, "r²SCAN": 63.49, "LDA": 61.51, "PBE0": 63.64, "ωB97M-V": 64.09, "Hartree–Fock": 66.98, "MP2": 64.16, "CCSD(T)": 64.74, "ZBL": 59.1, "Kr–C": 38.78, "Molière": 47.94}, {"distance_Å": 1.5, "r²SCAN": 44.74, "LDA": 43.05, "PBE0": 44.91, "ωB97M-V": 45.25, "Hartree–Fock": 47.87, "MP2": 45.26, "CCSD(T)": 45.8, "ZBL": 41.69, "Kr–C": 25.43, "Molière": 30.62}, {"distance_Å": 1.6, "r²SCAN": 31.76, "LDA": 30.31, "PBE0": 31.93, "ωB97M-V": 32.21, "Hartree–Fock": 34.59, "MP2": 32.21, "CCSD(T)": 32.7, "ZBL": 29.81, "Kr–C": 16.76, "Molière": 19.64}, {"distance_Å": 1.8, "r²SCAN": 16.13, "LDA": 15.07, "PBE0": 16.32, "ωB97M-V": 16.5, "Hartree–Fock": 18.47, "MP2": 16.56, "CCSD(T)": 16.92, "ZBL": 15.81, "Kr–C": 7.368, "Molière": 8.178}, {"distance_Å": 2.0, "r²SCAN": 8.14, "LDA": 7.385, "PBE0": 8.352, "ωB97M-V": 8.474, "Hartree–Fock": 10.09, "MP2": 8.582, "CCSD(T)": 8.837, "ZBL": 8.712, "Kr–C": 3.282, "Molière": 3.447}, {"distance_Å": 2.2, "r²SCAN": 3.954, "LDA": 3.418, "PBE0": 4.167, "ωB97M-V": 4.257, "Hartree–Fock": 5.578, "MP2": 4.383, "CCSD(T)": 4.567, "ZBL": 4.947, "Kr–C": 1.477, "Molière": 1.468}, {"distance_Å": 2.4, "r²SCAN": 1.712, "LDA": 1.334, "PBE0": 1.917, "ωB97M-V": 1.98, "Hartree–Fock": 3.065, "MP2": 2.104, "CCSD(T)": 2.247, "ZBL": 2.873, "Kr–C": 0.67, "Molière": 0.63}, {"distance_Å": 2.6, "r²SCAN": 0.508, "LDA": 0.247, "PBE0": 0.697, "ωB97M-V": 0.734, "Hartree–Fock": 1.624, "MP2": 0.85, "CCSD(T)": 0.968, "ZBL": 1.696, "Kr–C": 0.306, "Molière": 0.272}, {"distance_Å": 2.8, "r²SCAN": -0.124, "LDA": -0.293, "PBE0": 0.053, "ωB97M-V": 0.068, "Hartree–Fock": 0.794, "MP2": 0.178, "CCSD(T)": 0.275, "ZBL": 1.014, "Kr–C": 0.141, "Molière": 0.118}, {"distance_Å": 3.0, "r²SCAN": -0.428, "LDA": -0.522, "PBE0": -0.258, "ωB97M-V": -0.258, "Hartree–Fock": 0.331, "MP2": -0.149, "CCSD(T)": -0.073, "ZBL": 0.612, "Kr–C": 0.065, "Molière": 0.052}], "closest_approach": {"about": "The turning point of a head-on collision with that energy in the centre-of-mass frame, by interpolating each method's energies.", "values": [{"energy_eV": 1, "distance_Å": {"r²SCAN": 2.502, "LDA": 2.449, "PBE0": 2.537, "ωB97M-V": 2.546, "Hartree–Fock": 2.739, "MP2": 2.569, "CCSD(T)": 2.593, "ZBL": 2.806, "Kr–C": 2.298, "Molière": 2.291}, "formulas'_errors_in_%_of_r²SCAN's_distance": {"ZBL": 12.1, "Kr–C": -8.2, "Molière": -8.5}, "of_the_methods_but_Hartree–Fock": {"spread_in_%_of_r²SCAN's_distance": 5.8, "against_ZBL": "all stop the atoms closer together"}}, {"energy_eV": 3, "distance_Å": {"r²SCAN": 2.271, "LDA": 2.231, "PBE0": 2.289, "ωB97M-V": 2.295, "Hartree–Fock": 2.407, "MP2": 2.307, "CCSD(T)": 2.321, "ZBL": 2.384, "Kr–C": 2.022, "Molière": 2.032}, "formulas'_errors_in_%_of_r²SCAN's_distance": {"ZBL": 5.0, "Kr–C": -10.9, "Molière": -10.5}, "of_the_methods_but_Hartree–Fock": {"spread_in_%_of_r²SCAN's_distance": 4.0, "against_ZBL": "all stop the atoms closer together"}}, {"energy_eV": 10, "distance_Å": {"r²SCAN": 1.94, "LDA": 1.916, "PBE0": 1.947, "ωB97M-V": 1.951, "Hartree–Fock": 2.003, "MP2": 1.954, "CCSD(T)": 1.962, "ZBL": 1.953, "Kr–C": 1.725, "Molière": 1.754}, "formulas'_errors_in_%_of_r²SCAN's_distance": {"ZBL": 0.6, "Kr–C": -11.1, "Molière": -9.6}, "of_the_methods_but_Hartree–Fock": {"spread_in_%_of_r²SCAN's_distance": 2.4, "against_ZBL": "they disagree on the sign"}}, {"energy_eV": 30, "distance_Å": {"r²SCAN": 1.617, "LDA": 1.603, "PBE0": 1.618, "ωB97M-V": 1.621, "Hartree–Fock": 1.644, "MP2": 1.621, "CCSD(T)": 1.626, "ZBL": 1.598, "Kr–C": 1.461, "Molière": 1.505}, "formulas'_errors_in_%_of_r²SCAN's_distance": {"ZBL": -1.1, "Kr–C": -9.6, "Molière": -6.9}, "of_the_methods_but_Hartree–Fock": {"spread_in_%_of_r²SCAN's_distance": 1.4, "against_ZBL": "all stop the atoms farther apart"}}, {"energy_eV": 100, "distance_Å": {"r²SCAN": 1.275, "LDA": 1.269, "PBE0": 1.276, "ωB97M-V": 1.277, "Hartree–Fock": 1.287, "MP2": 1.278, "CCSD(T)": 1.28, "ZBL": 1.257, "Kr–C": 1.181, "Molière": 1.238}, "formulas'_errors_in_%_of_r²SCAN's_distance": {"ZBL": -1.4, "Kr–C": -7.4, "Molière": -2.9}, "of_the_methods_but_Hartree–Fock": {"spread_in_%_of_r²SCAN's_distance": 0.9, "against_ZBL": "all stop the atoms farther apart"}}, {"energy_eV": 300, "distance_Å": {"r²SCAN": 1.006, "LDA": 1.002, "PBE0": 1.006, "ωB97M-V": 1.007, "Hartree–Fock": 1.013, "MP2": 1.009, "CCSD(T)": 1.01, "ZBL": 0.986, "Kr–C": 0.94, "Molière": 1.004}, "formulas'_errors_in_%_of_r²SCAN's_distance": {"ZBL": -2.0, "Kr–C": -6.6, "Molière": -0.2}, "of_the_methods_but_Hartree–Fock": {"spread_in_%_of_r²SCAN's_distance": 0.7, "against_ZBL": "all stop the atoms farther apart"}}, {"energy_eV": 1000, "distance_Å": {"r²SCAN": 0.739, "LDA": 0.737, "PBE0": 0.739, "ωB97M-V": 0.74, "Hartree–Fock": 0.743, "MP2": 0.741, "CCSD(T)": 0.741, "ZBL": 0.729, "Kr–C": 0.7, "Molière": 0.76}, "formulas'_errors_in_%_of_r²SCAN's_distance": {"ZBL": -1.3, "Kr–C": -5.3, "Molière": 2.9}, "of_the_methods_but_Hartree–Fock": {"spread_in_%_of_r²SCAN's_distance": 0.6, "against_ZBL": "all stop the atoms farther apart"}}, {"energy_eV": 3000, "distance_Å": {"r²SCAN": 0.532, "LDA": 0.531, "PBE0": 0.532, "ωB97M-V": 0.532, "Hartree–Fock": 0.533, "MP2": 0.533, "CCSD(T)": 0.533, "ZBL": 0.53, "Kr–C": 0.511, "Molière": 0.554}, "formulas'_errors_in_%_of_r²SCAN's_distance": {"ZBL": -0.4, "Kr–C": -4.0, "Molière": 4.3}, "of_the_methods_but_Hartree–Fock": {"spread_in_%_of_r²SCAN's_distance": 0.4, "against_ZBL": "all stop the atoms farther apart"}}]}, "momentum_transfer_cross_section": {"about": "The classical scattering integral of 1 − cos θ over the impact area, at that energy in the centre-of-mass frame, by our own quadrature. A calculated curve counts only where it's positive, so the pair's attraction is left out. The nuclear stopping is the energy that the moving atom loses to one at rest, integrated over the impact area, and so is that area times half its loss in a head-on collision. It's for the elements' mean masses, and leaves out electronic stopping.", "values": [{"energy_eV": 100, "area_Å²": {"r²SCAN": 5.93, "LDA": 5.85, "PBE0": 5.93, "ωB97M-V": 5.94, "Hartree–Fock": 6.04, "MP2": 5.94, "CCSD(T)": 5.96, "ZBL": 5.72, "Kr–C": 4.98, "Molière": 5.41}, "formulas'_errors_in_%_of_r²SCAN's_area": {"ZBL": -3.5, "Kr–C": -16.0, "Molière": -8.8}, "nuclear_stopping": {"In on Cs": {"energy_in_the_laboratory_eV": 186, "eV_Å²": {"r²SCAN": 549.0, "ZBL": 530.0}}, "Cs on In": {"energy_in_the_laboratory_eV": 216, "eV_Å²": {"r²SCAN": 636.0, "ZBL": 614.0}}}}, {"energy_eV": 300, "area_Å²": {"r²SCAN": 3.72, "LDA": 3.69, "PBE0": 3.72, "ωB97M-V": 3.73, "Hartree–Fock": 3.77, "MP2": 3.74, "CCSD(T)": 3.74, "ZBL": 3.59, "Kr–C": 3.24, "Molière": 3.65}, "formulas'_errors_in_%_of_r²SCAN's_area": {"ZBL": -3.6, "Kr–C": -13.0, "Molière": -2.1}, "nuclear_stopping": {"In on Cs": {"energy_in_the_laboratory_eV": 559, "eV_Å²": {"r²SCAN": 1040.0, "ZBL": 998.0}}, "Cs on In": {"energy_in_the_laboratory_eV": 647, "eV_Å²": {"r²SCAN": 1200.0, "ZBL": 1160.0}}}}, {"energy_eV": 1000, "area_Å²": {"r²SCAN": 2.11, "LDA": 2.1, "PBE0": 2.11, "ωB97M-V": 2.11, "Hartree–Fock": 2.13, "MP2": 2.12, "CCSD(T)": 2.12, "ZBL": 2.02, "Kr–C": 1.86, "Molière": 2.17}, "formulas'_errors_in_%_of_r²SCAN's_area": {"ZBL": -4.1, "Kr–C": -11.9, "Molière": 3.0}, "nuclear_stopping": {"In on Cs": {"energy_in_the_laboratory_eV": 1864, "eV_Å²": {"r²SCAN": 1960.0, "ZBL": 1880.0}}, "Cs on In": {"energy_in_the_laboratory_eV": 2158, "eV_Å²": {"r²SCAN": 2260.0, "ZBL": 2170.0}}}}, {"energy_eV": 3000, "area_Å²": {"r²SCAN": 1.13, "LDA": 1.12, "PBE0": 1.13, "ωB97M-V": 1.13, "Hartree–Fock": 1.14, "MP2": 1.13, "CCSD(T)": 1.13, "ZBL": 1.11, "Kr–C": 1.03, "Molière": 1.22}, "formulas'_errors_in_%_of_r²SCAN's_area": {"ZBL": -1.6, "Kr–C": -8.8, "Molière": 8.3}, "nuclear_stopping": {"In on Cs": {"energy_in_the_laboratory_eV": 5592, "eV_Å²": {"r²SCAN": 3130.0, "ZBL": 3080.0}}, "Cs on In": {"energy_in_the_laboratory_eV": 6473, "eV_Å²": {"r²SCAN": 3630.0, "ZBL": 3570.0}}}}]}, "electronic_states": {"about": "In r²SCAN. The screening is the energy as a share of the bare nuclei's repulsion. The spin is the excess of electrons with one spin over those with the other, or 2S. Where S² is well over S(S + 1), the determinant mixes several spin states, and its spin needn't be the true ground state's. Other methods' spins are given where their lowest configuration's differs. A dipole is positive if the second atom's end is. The next configuration's energy is over the lowest's, and is given only where one that was run lies within 1 eV. It has to differ in its numbers of σ, π, δ or φ electrons, or of doubly filled orbitals.", "values": [{"distance_Å": 0.35, "screening": 0.0875, "electrons": "38 σ, 42 π, 20 δ, 4 φ", "spin": 2, "S²": 2.01, "highest_filled_level_eV": -2.27, "dipole_D": 5.43, "next_configuration_eV": 0.77, "starts_tried": 14}, {"distance_Å": 0.4, "screening": 0.07, "electrons": "38 σ, 42 π, 20 δ, 4 φ", "spin": 2, "S²": 2.01, "highest_filled_level_eV": -2.72, "dipole_D": 5.7, "starts_tried": 11}, {"distance_Å": 0.45, "screening": 0.0569, "electrons": "38 σ, 42 π, 20 δ, 4 φ", "spin": 2, "S²": 2.01, "highest_filled_level_eV": -5.36, "dipole_D": 1.37, "next_configuration_eV": 1.0, "starts_tried": 13}, {"distance_Å": 0.5, "screening": 0.0467, "electrons": "38 σ, 42 π, 20 δ, 4 φ", "spin": 2, "S²": 2.01, "highest_filled_level_eV": -6.43, "dipole_D": 0.85, "starts_tried": 14}, {"distance_Å": 0.6, "screening": 0.0315, "electrons": "38 σ, 44 π, 20 δ, 2 φ", "spin": 0, "S²": 1.51, "highest_filled_level_eV": -4.6, "dipole_D": -0.62, "spin_in_other_methods": {"LDA": 2, "PBE0": 2, "ωB97M-V": 2, "Hartree–Fock": 2, "MP2": 2, "CCSD(T)": 2}, "next_configuration_eV": 0.31, "starts_tried": 23}, {"distance_Å": 0.7, "screening": 0.0217, "electrons": "40 σ, 45 π, 19 δ", "spin": 2, "S²": 2.0, "highest_filled_level_eV": -3.82, "dipole_D": 1.53, "spin_in_other_methods": {"PBE0": 4, "ωB97M-V": 4, "Hartree–Fock": 4, "CCSD(T)": 4}, "next_configuration_eV": 0.22, "starts_tried": 23}, {"distance_Å": 0.8, "screening": 0.0157, "electrons": "42 σ, 45 π, 17 δ", "spin": 2, "S²": 2.5, "highest_filled_level_eV": -3.28, "dipole_D": -1.41, "next_configuration_eV": 0.47, "starts_tried": 25}, {"distance_Å": 0.9, "screening": 0.0112, "electrons": "42 σ, 46 π, 16 δ", "spin": 2, "S²": 2.01, "highest_filled_level_eV": -2.46, "dipole_D": 0.4, "next_configuration_eV": 0.03, "starts_tried": 22}, {"distance_Å": 1.0, "screening": 0.00795, "electrons": "42 σ, 46 π, 16 δ", "spin": 2, "S²": 2.02, "highest_filled_level_eV": -2.87, "dipole_D": 2.51, "next_configuration_eV": 0.95, "starts_tried": 16}, {"distance_Å": 1.1, "screening": 0.00568, "electrons": "42 σ, 46 π, 16 δ", "spin": 2, "S²": 2.02, "highest_filled_level_eV": -3.14, "dipole_D": 3.92, "next_configuration_eV": 1.0, "starts_tried": 16}, {"distance_Å": 1.2, "screening": 0.00413, "electrons": "42 σ, 46 π, 16 δ", "spin": 2, "S²": 2.02, "highest_filled_level_eV": -3.3, "dipole_D": 4.89, "starts_tried": 16}, {"distance_Å": 1.3, "screening": 0.00306, "electrons": "42 σ, 46 π, 16 δ", "spin": 2, "S²": 2.02, "highest_filled_level_eV": -3.37, "dipole_D": 5.58, "starts_tried": 17}, {"distance_Å": 1.4, "screening": 0.00229, "electrons": "42 σ, 46 π, 16 δ", "spin": 2, "S²": 2.02, "highest_filled_level_eV": -3.38, "dipole_D": 6.08, "starts_tried": 17}, {"distance_Å": 1.5, "screening": 0.00173, "electrons": "42 σ, 46 π, 16 δ", "spin": 2, "S²": 2.01, "highest_filled_level_eV": -3.35, "dipole_D": 6.43, "starts_tried": 16}, {"distance_Å": 1.6, "screening": 0.00131, "electrons": "42 σ, 46 π, 16 δ", "spin": 2, "S²": 2.01, "highest_filled_level_eV": -3.31, "dipole_D": 6.68, "starts_tried": 16}, {"distance_Å": 1.8, "screening": 0.000748, "electrons": "42 σ, 46 π, 16 δ", "spin": 2, "S²": 2.01, "highest_filled_level_eV": -3.18, "dipole_D": 6.94, "next_configuration_eV": 0.97, "starts_tried": 16}, {"distance_Å": 2.0, "screening": 0.00042, "electrons": "42 σ, 46 π, 16 δ", "spin": 2, "S²": 2.01, "highest_filled_level_eV": -3.04, "dipole_D": 7.03, "next_configuration_eV": 0.94, "starts_tried": 16}, {"distance_Å": 2.2, "screening": 0.000224, "electrons": "42 σ, 46 π, 16 δ", "spin": 2, "S²": 2.01, "highest_filled_level_eV": -2.9, "dipole_D": 7.1, "next_configuration_eV": 0.92, "starts_tried": 15}, {"distance_Å": 2.4, "screening": 0.000106, "electrons": "42 σ, 46 π, 16 δ", "spin": 2, "S²": 2.01, "highest_filled_level_eV": -2.77, "dipole_D": 7.24, "next_configuration_eV": 0.9, "starts_tried": 15}, {"distance_Å": 2.6, "screening": 3.4e-05, "electrons": "42 σ, 46 π, 16 δ", "spin": 2, "S²": 2.01, "highest_filled_level_eV": -2.65, "dipole_D": 7.53, "next_configuration_eV": 0.88, "starts_tried": 15}, {"distance_Å": 2.8, "screening": -8.98e-06, "electrons": "42 σ, 46 π, 16 δ", "spin": 2, "S²": 2.01, "highest_filled_level_eV": -2.54, "dipole_D": 7.97, "next_configuration_eV": 0.56, "starts_tried": 15}, {"distance_Å": 3.0, "screening": -3.31e-05, "electrons": "42 σ, 46 π, 16 δ", "spin": 2, "S²": 2.01, "highest_filled_level_eV": -2.44, "dipole_D": 8.54, "next_configuration_eV": 0.28, "starts_tried": 15}]}, "convergence_with_the_basis": [{"distance_Å": 0.5, "r²SCAN_eV": {"double_zeta": 3675.7, "triple_zeta": 3623.0, "quadruple_zeta": 3594.3}, "triple_over_quadruple_in_%": 0.8}, {"distance_Å": 1.0, "r²SCAN_eV": {"double_zeta": 315.0, "triple_zeta": 308.3, "quadruple_zeta": 307.2}, "triple_over_quadruple_in_%": 0.4}, {"distance_Å": 1.6, "r²SCAN_eV": {"double_zeta": 32.15, "triple_zeta": 31.76, "quadruple_zeta": 31.49}, "triple_over_quadruple_in_%": 0.9}, {"distance_Å": 2.2, "r²SCAN_eV": {"double_zeta": 4.047, "triple_zeta": 3.954, "quadruple_zeta": 3.906}, "triple_over_quadruple_in_%": 1.2}], "against_VASP": {"about": "How close VASP's PAW files can come. These are other runs than those above: r²SCAN without spin and with Fermi smearing of 0.3 eV, for the pair and its atoms, so that both codes treat spin and occupations alike. The values are free energies. VASP had its PBE-made files, a cubic box of 11 Å and the stated cutoff. Its error is against PySCF with all electrons, and includes those of its frozen cores, its overlapping spheres, its cutoff and its box, and that of PySCF's basis. The box's reached 3.5% in tests with Cs, at 3 eV. VASP's error is given as a percentage only where the all-electron repulsion is over 3 eV. A null is a run that didn't converge or finish, as VASP's may not where its spheres overlap far.", "values": [{"distance_Å": 1.1, "all_electrons_eV": 200.9, "VASP_eV": {"In and Cs_sv at 400 eV": 146.3, "In_d and Cs_sv at 400 eV": 219.6, "In_sv_GW and Cs_sv_GW at 900 eV": 242.4}, "error_in_%": {"In and Cs_sv at 400 eV": -27.2, "In_d and Cs_sv at 400 eV": 9.3, "In_sv_GW and Cs_sv_GW at 900 eV": 20.7}}, {"distance_Å": 1.2, "all_electrons_eV": 134.1, "VASP_eV": {"In and Cs_sv at 400 eV": 116.0, "In_d and Cs_sv at 400 eV": 155.4, "In_sv_GW and Cs_sv_GW at 900 eV": 173.9}, "error_in_%": {"In and Cs_sv at 400 eV": -13.5, "In_d and Cs_sv at 400 eV": 15.8, "In_sv_GW and Cs_sv_GW at 900 eV": 29.7}}, {"distance_Å": 1.3, "all_electrons_eV": 91.78, "VASP_eV": {"In and Cs_sv at 400 eV": 90.67, "In_d and Cs_sv at 400 eV": 108.8, "In_sv_GW and Cs_sv_GW at 900 eV": 122.8}, "error_in_%": {"In and Cs_sv at 400 eV": -1.2, "In_d and Cs_sv at 400 eV": 18.6, "In_sv_GW and Cs_sv_GW at 900 eV": 33.8}}, {"distance_Å": 1.4, "all_electrons_eV": 64.05, "VASP_eV": {"In and Cs_sv at 400 eV": 69.54, "In_d and Cs_sv at 400 eV": 75.41, "In_sv_GW and Cs_sv_GW at 900 eV": 84.14}, "error_in_%": {"In and Cs_sv at 400 eV": 8.6, "In_d and Cs_sv at 400 eV": 17.8, "In_sv_GW and Cs_sv_GW at 900 eV": 31.4}}, {"distance_Å": 1.5, "all_electrons_eV": 45.28, "VASP_eV": {"In and Cs_sv at 400 eV": 52.33, "In_d and Cs_sv at 400 eV": 51.92, "In_sv_GW and Cs_sv_GW at 900 eV": 56.4}, "error_in_%": {"In and Cs_sv at 400 eV": 15.6, "In_d and Cs_sv at 400 eV": 14.7, "In_sv_GW and Cs_sv_GW at 900 eV": 24.6}}, {"distance_Å": 1.6, "all_electrons_eV": 32.28, "VASP_eV": {"In and Cs_sv at 400 eV": 38.69, "In_d and Cs_sv at 400 eV": 35.82, "In_sv_GW and Cs_sv_GW at 900 eV": 37.71}, "error_in_%": {"In and Cs_sv at 400 eV": 19.9, "In_d and Cs_sv at 400 eV": 11.0, "In_sv_GW and Cs_sv_GW at 900 eV": 16.8}}, {"distance_Å": 1.8, "all_electrons_eV": 16.62, "VASP_eV": {"In and Cs_sv at 400 eV": 20.32, "In_d and Cs_sv at 400 eV": 17.59, "In_sv_GW and Cs_sv_GW at 900 eV": 17.64}, "error_in_%": {"In and Cs_sv at 400 eV": 22.3, "In_d and Cs_sv at 400 eV": 5.8, "In_sv_GW and Cs_sv_GW at 900 eV": 6.1}}, {"distance_Å": 2.0, "all_electrons_eV": 8.621, "VASP_eV": {"In and Cs_sv at 400 eV": 10.39, "In_d and Cs_sv at 400 eV": 9.012, "In_sv_GW and Cs_sv_GW at 900 eV": 8.928}, "error_in_%": {"In and Cs_sv at 400 eV": 20.5, "In_d and Cs_sv at 400 eV": 4.5, "In_sv_GW and Cs_sv_GW at 900 eV": 3.6}}, {"distance_Å": 2.2, "all_electrons_eV": 4.428, "VASP_eV": {"In and Cs_sv at 400 eV": 5.245, "In_d and Cs_sv at 400 eV": 4.663, "In_sv_GW and Cs_sv_GW at 900 eV": 4.577}, "error_in_%": {"In and Cs_sv at 400 eV": 18.5, "In_d and Cs_sv at 400 eV": 5.3, "In_sv_GW and Cs_sv_GW at 900 eV": 3.4}}, {"distance_Å": 2.4, "all_electrons_eV": 2.174, "VASP_eV": {"In and Cs_sv at 400 eV": 2.57, "In_d and Cs_sv at 400 eV": 2.354, "In_sv_GW and Cs_sv_GW at 900 eV": 2.29}}]}, "run_times": ["a free atom's levels in PySCF, in r²SCAN and then Hartree–Fock, to choose its frozen core, 2 runs (1 atoms): 3 to 6 s each on 16 vCPUs (AMD EPYC).", "all-electron runs of a free atom in PySCF: a search of its configurations in r²SCAN, and then LDA, PBE0, ωB97M-V, Hartree–Fock, MP2 and CCSD(T), 2 runs (1 atoms): 30 to 43 s each on 16 vCPUs (AMD EPYC).", "all-electron runs of the pair at each distance in PySCF: a search of its configurations in r²SCAN, and then LDA, PBE0, ωB97M-V, Hartree–Fock, MP2 and CCSD(T) (2 atoms): 9,777 s on 32 vCPUs (AMD EPYC).", "a search of the pair's configurations, in all-electron Hartree–Fock in PySCF (2 atoms): 4,285 s on 32 vCPUs (Intel Xeon).", "all-electron r²SCAN single points without spin in PySCF, of the pair and its atoms (2 atoms): 167 s on 16 vCPUs (AMD EPYC)."]}